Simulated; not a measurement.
{"material": "amorphous Sr₀.₆Zr₀.₄O₁.₀₂N₀.₂₅ on GaN", "family": "amorphous insulators on GaN and silicon carbide", "design": {"channel": "GaN", "host": "Sr", "guest": "Zr", "share": 0.4, "nitrogen": 0.2}, "what": "one cell of amorphous Sr₀.₆Zr₀.₄O₁.₀₂N₀.₂₅", "formula": "Sr27Zr18N12O45", "method": "Quenched from the melt with the learned potential PET-MAD, which also gave the vibrations, and relaxed with its cell in r²SCAN (our DFT code). The gap with vibrations is from one snapshot, so its difference from the gap at rest is noisy. A gap is at Γ. It passes over one filled level for every 20 anions, and up to as many empty ones that are spread over fewer than ten atoms. The optical permittivity is from r²SCAN in VASP.", "check_against_measurements": {"summary": "Barriers for holes were compared with 18 photoemission values from three groups, mostly of simple oxides on GaN. A change of insulator within one group's values was 0.63 eV off, against 1.03 eV for predicting no change, but among the metal oxides alone it was hardly better than predicting no change. Barriers for electrons failed the same check (1.6 eV off, no better than no change), and oxynitrides, the interface's own dipole and the other properties are unchecked.", "properties": {"barrier for holes": {"bar": "missed, with an error in a change of 0.63 eV, where 0.5 was allowed and predicting no change gives 1.03", "least_change_taken_as_resolved": "0.65 eV"}}, "failed": {"barrier for electrons": "an error in a change of 1.63 eV, against a bar of 0.50 and 1.60 for predicting no change"}}, "known_limit": "Against 12 measured cases on GaN and SiC, ten of this method's conduction edges were within about 0.8 eV, as often high as low. MgO's was about 3 eV too low, and that of an oxide of Al and Ti 1.5 eV too high. So a change in the barrier for electrons between insulators was no better than predicting none.", "caveats": ["By our own rule, a cell is partly crystallised if its cations' strongest Bragg peak is over half a perfect crystal's. Glassy ones have 0.15 to 0.4 of it, and some lie between.", "The hybrid's gaps of these glasses can miss those of real films by about 2 eV either way. Silica's is 9.9 eV against a measured 8.9 (Afanas'ev and Stesmans, 2000), and MgO's barriers on GaN are 2.3 eV for holes and 0.1 for electrons, against a measured 1.2 and 2.8 (Supardan and colleagues, 2019)."], "quench_ps": 14.1, "partly_crystallised": false, "density_g_cm3": 4.446, "optical_permittivity_zz": 3.77, "gap_ev": {"r2scan": 2.541, "hse06": 3.295, "dielectric_dependent_pbe0": 4.132, "dielectric_dependent_pbe0_with_vibrations": 4.12}, "cations": {"Sr": {"anions_around": 5.481, "median_bond_angstrom": 2.532}, "Zr": {"anions_around": 5.111, "median_bond_angstrom": 2.093}}, "largest_force_left_ev_angstrom": 0.055, "structure_from_learned_potential": {"lattice_angstrom": [[12.305, 0.0, 0.0], [0.0, 12.305, 0.0], [0.0, 0.0, 12.305]], "sites_fractional": [["O", 0.4472, 0.8443, 0.7675], ["Sr", 0.2903, 0.4475, 0.0118], ["Sr", 0.1556, 0.4917, 0.7803], ["Sr", 0.2107, 0.9949, 0.319], ["Zr", 0.0277, 0.429, 0.5047], ["O", 0.1844, 0.2086, 0.6623], ["Zr", 0.2383, 0.2319, 0.8301], ["Sr", 0.5926, 0.0305, 0.0829], ["Sr", 0.9028, 0.2564, 0.6837], ["Zr", 0.4338, 0.5025, 0.763], ["O", 0.7384, 0.3442, 0.6126], ["N", 0.8712, 0.138, 0.8674], ["Sr", 0.2982, 0.3516, 0.5657], ["Sr", 0.1927, 0.6942, 0.1441], ["O", 0.2283, 0.344, 0.1723], ["O", 0.2369, 0.772, 0.9397], ["O", 0.4291, 0.3666, 0.2717], ["O", 0.9521, 0.2918, 0.4636], ["Sr", 0.488, 0.2726, 0.8866], ["O", 0.639, 0.3532, 0.9702], ["Sr", 0.4524, 0.1665, 0.3799], ["Sr", 0.5866, 0.2127, 0.6425], ["O", 0.9317, 0.8435, 0.4743], ["O", 0.1384, 0.5695, 0.9852], ["N", 0.5148, 0.6016, 0.6476], ["Zr", 0.7474, 0.0358, 0.7757], ["O", 0.8034, 0.891, 0.8119], ["Zr", 0.8886, 0.8459, 0.306], ["O", 0.8125, 0.005, 0.3774], ["Sr", 0.8916, 0.52, 0.7946], ["N", 0.8237, 0.6917, 0.3094], ["O", 0.0216, 0.8551, 0.9515], ["Sr", 0.9903, 0.4595, 0.0709], ["N", 0.6521, 0.537, 0.4522], ["Zr", 0.7203, 0.9923, 0.5165], ["N", 0.8223, 0.0766, 0.6246], ["O", 0.4732, 0.1553, 0.1744], ["Sr", 0.8848, 0.0882, 0.1948], ["O", 0.6151, 0.1072, 0.4721], ["Zr", 0.2533, 0.0615, 0.6368], ["N", 0.1439, 0.9424, 0.6474], ["Zr", 0.0723, 0.7081, 0.9141], ["Sr", 0.9838, 0.0322, 0.5013], ["O", 0.6621, 0.8408, 0.5294], ["Zr", 0.982, 0.6104, 0.3099], ["O", 0.0385, 0.7694, 0.272], ["Sr", 0.7965, 0.6971, 0.5127], ["O", 0.6651, 0.3672, 0.3207], ["O", 0.8811, 0.3544, 0.9186], ["Sr", 0.7647, 0.2541, 0.4351], ["O", 0.2952, 0.566, 0.6637], ["N", 0.3247, 0.3698, 0.7827], ["Zr", 0.7467, 0.2299, 0.953], ["N", 0.988, 0.5848, 0.4695], ["O", 0.167, 0.3967, 0.4264], ["O", 0.3196, 0.772, 0.5362], ["O", 0.9936, 0.2366, 0.1028], ["N", 0.352, 0.0933, 0.7779], ["O", 0.888, 0.4814, 0.2488], ["Sr", 0.2412, 0.9755, 0.9617], ["O", 0.08, 0.6839, 0.7548], ["O", 0.1148, 0.3344, 0.8926], ["O", 0.7533, 0.5955, 0.6872], ["O", 0.4544, 0.9517, 0.9728], ["O", 0.0175, 0.4229, 0.6653], ["Sr", 0.5885, 0.3241, 0.1571], ["Sr", 0.265, 0.7844, 0.7345], ["Sr", 0.0865, 0.7543, 0.5475], ["Zr", 0.388, 0.627, 0.5437], ["N", 0.6269, 0.1219, 0.8839], ["O", 0.1191, 0.5425, 0.2413], ["Sr", 0.4478, 0.7547, 0.9576], ["Zr", 0.2781, 0.465, 0.2814], ["O", 0.3198, 0.2374, 0.9839], ["Sr", 0.4734, 0.9009, 0.5565], ["O", 0.4897, 0.3226, 0.5078], ["Sr", 0.0863, 0.2558, 0.2943], ["O", 0.6415, 0.5337, 0.169], ["O", 0.5592, 0.4, 0.7392], ["Sr", 0.8229, 0.804, 0.9936], ["Zr", 0.3145, 0.1902, 0.152], ["O", 0.7295, 0.1776, 0.1038], ["Sr", 0.6453, 0.7698, 0.7412], ["N", 0.6033, 0.9998, 0.6905], ["Zr", 0.6518, 0.4917, 0.6182], ["O", 0.3439, 0.0436, 0.5017], ["O", 0.2703, 0.1754, 0.3112], ["O", 0.4463, 0.5525, 0.9148], ["O", 0.2494, 0.0439, 0.1356], ["Zr", 0.7357, 0.5343, 0.2934], ["O", 0.1166, 0.1143, 0.8864], ["O", 0.3292, 0.5657, 0.17], ["O", 0.8341, 0.9067, 0.1635], ["Sr", 0.6443, 0.5491, 0.9784], ["Zr", 0.0019, 0.2226, 0.9446], ["Sr", 0.9979, 0.9712, 0.7989], ["N", 0.3716, 0.5209, 0.4203], ["O", 0.6404, 0.7357, 0.9355], ["Zr", 0.5176, 0.4348, 0.3956], ["O", 0.9237, 0.6309, 0.9518], ["O", 0.0387, 0.0648, 0.3211], ["Zr", 0.4881, 0.0005, 0.8172]]}, "structure_after_r2scan": {"lattice_angstrom": [[12.272, -0.214, 0.177], [-0.214, 12.142, 0.414], [0.177, 0.414, 12.291]], "sites_fractional": [["O", 0.4487, 0.8344, 0.7772], ["Sr", 0.2519, 0.4266, 0.0108], ["Sr", 0.1658, 0.4823, 0.7793], ["Sr", 0.2105, 0.9493, 0.3398], ["Zr", 0.0822, 0.4195, 0.5175], ["O", 0.1863, 0.1996, 0.6635], ["Zr", 0.2379, 0.2089, 0.829], ["Sr", 0.5779, 0.0113, 0.0878], ["Sr", 0.905, 0.2695, 0.7039], ["Zr", 0.4264, 0.4978, 0.73], ["O", 0.7574, 0.4026, 0.6266], ["N", 0.8634, 0.1295, 0.8848], ["Sr", 0.3287, 0.315, 0.5612], ["Sr", 0.2008, 0.6823, 0.1333], ["O", 0.2547, 0.3215, 0.178], ["O", 0.2187, 0.7593, 0.9363], ["O", 0.439, 0.3448, 0.3198], ["O", 0.9883, 0.2926, 0.4786], ["Sr", 0.4804, 0.2786, 0.9164], ["O", 0.6366, 0.3486, 0.9928], ["Sr", 0.4475, 0.1441, 0.3824], ["Sr", 0.6011, 0.2673, 0.6731], ["O", 0.9161, 0.8578, 0.4574], ["O", 0.102, 0.5592, 0.0072], ["N", 0.4841, 0.6334, 0.6134], ["Zr", 0.7352, 0.0409, 0.7841], ["O", 0.7856, 0.8935, 0.8355], ["Zr", 0.9475, 0.8539, 0.295], ["O", 0.7998, 0.1183, 0.4028], ["Sr", 0.9119, 0.568, 0.6934], ["N", 0.8686, 0.6891, 0.3022], ["O", 0.9986, 0.8215, 0.9682], ["Sr", 0.9366, 0.4573, 0.0723], ["N", 0.6678, 0.5679, 0.434], ["Zr", 0.6884, 0.0606, 0.525], ["N", 0.8091, 0.1039, 0.6396], ["O", 0.4667, 0.1391, 0.1785], ["Sr", 0.8629, 0.0964, 0.218], ["O", 0.5992, 0.1928, 0.4991], ["Zr", 0.2345, 0.0449, 0.641], ["N", 0.1034, 0.9468, 0.6431], ["Zr", 0.0518, 0.6873, 0.9088], ["Sr", 0.9618, 0.0489, 0.5049], ["O", 0.6229, 0.9256, 0.4595], ["Zr", 0.0123, 0.601, 0.3299], ["O", 0.0904, 0.7645, 0.2917], ["Sr", 0.7408, 0.7637, 0.4565], ["O", 0.6695, 0.404, 0.3039], ["O", 0.8727, 0.3406, 0.9312], ["Sr", 0.7956, 0.3175, 0.4383], ["O", 0.2793, 0.5038, 0.6109], ["N", 0.3495, 0.3375, 0.7728], ["Zr", 0.7401, 0.2219, 0.9617], ["N", 0.023, 0.5724, 0.4901], ["O", 0.2111, 0.3764, 0.4192], ["O", 0.2846, 0.7666, 0.5243], ["O", 0.9924, 0.2359, 0.1162], ["N", 0.3219, 0.0544, 0.7877], ["O", 0.9063, 0.4654, 0.2881], ["Sr", 0.2306, 0.954, 0.9707], ["O", 0.0859, 0.6712, 0.7461], ["O", 0.1197, 0.3179, 0.8892], ["O", 0.7456, 0.6583, 0.6433], ["O", 0.4533, 0.9272, 0.9756], ["O", 0.0339, 0.4147, 0.6724], ["Sr", 0.5895, 0.3025, 0.177], ["Sr", 0.2768, 0.7511, 0.7481], ["Sr", 0.0796, 0.7699, 0.5523], ["Zr", 0.3568, 0.6228, 0.5116], ["N", 0.6132, 0.1301, 0.8819], ["O", 0.1454, 0.5286, 0.2593], ["Sr", 0.4395, 0.7146, 0.9651], ["Zr", 0.3025, 0.4553, 0.2744], ["O", 0.308, 0.204, 0.9872], ["Sr", 0.4653, 0.8779, 0.5689], ["O", 0.5126, 0.4098, 0.5563], ["Sr", 0.0995, 0.2519, 0.2991], ["O", 0.7668, 0.5644, 0.1139], ["O", 0.579, 0.4612, 0.7671], ["Sr", 0.8062, 0.771, 0.0232], ["Zr", 0.3078, 0.1531, 0.1557], ["O", 0.7125, 0.1594, 0.1124], ["Sr", 0.6452, 0.777, 0.7606], ["N", 0.5978, 0.9992, 0.6897], ["Zr", 0.6508, 0.5338, 0.5998], ["O", 0.3407, 0.0275, 0.5159], ["O", 0.2599, 0.1387, 0.3147], ["O", 0.3494, 0.5734, 0.8447], ["O", 0.26, 0.9955, 0.1515], ["Zr", 0.7702, 0.5525, 0.2742], ["O", 0.1033, 0.0985, 0.9055], ["O", 0.3411, 0.548, 0.1312], ["O", 0.8396, 0.9059, 0.1861], ["Sr", 0.7081, 0.5254, 0.9257], ["Zr", 0.9972, 0.214, 0.9578], ["Sr", 0.9812, 0.9638, 0.8212], ["N", 0.403, 0.5594, 0.3677], ["O", 0.6278, 0.6995, 0.9394], ["Zr", 0.5345, 0.4608, 0.3959], ["O", 0.9011, 0.6116, 0.8976], ["O", 0.0254, 0.0113, 0.3133], ["Zr", 0.4745, 0.9917, 0.8198]]}, "run_times": ["r²SCAN and HSE06 on the channel's crystal in our DFT code (4 atoms): 11 s on 16 vCPUs (Intel Xeon).", "melt, quench and vibrations of the glass with PET-MAD, 6 runs (102 atoms): 795 to 1,786 s each on 4 vCPUs (AMD EPYC, Intel Xeon).", "r²SCAN relaxation of the glass in our DFT code, 6 runs (102 atoms): 245 to 1,471 s each on 16 vCPUs (AMD EPYC, Intel Xeon).", "levels of the glass in our DFT code, once with HSE06 and twice with dielectric-dependent PBE0, 6 runs (102 atoms): 294 to 560 s each on 16 vCPUs (AMD EPYC, Intel Xeon).", "melt and quench of the insulator on the channel with PET-MAD, 10 runs (285 atoms): 606 to 1,648 s each on 16 vCPUs (AMD EPYC, Intel Xeon).", "r²SCAN relaxation of the stack in our DFT code, 10 runs (375 atoms): 519 to 2,625 s each on 16 vCPUs (AMD EPYC, Intel Xeon)."]}